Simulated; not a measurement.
{"formula": "LiGa(NH2)4", "space_group": "P2_1", "property": "Seebeck coefficient against doping and temperature", "of": {"carriers": "holes"}, "method": {"name": "Boltzmann equation at a constant relaxation time, on HSE06's bands with spin–orbit coupling, as our own script fitted them to its levels and r²SCAN's", "program": "The DFT code and BoltzTraP2 26.3.1", "known_error": "In our only tests with gaps over 1 eV in r²SCAN, on three oxides and TiCoSb, whose gaps reach 2.2 eV, it fell short of all 14 measured coefficients, typically by a third."}, "notes": ["BoltzTraP2 interpolated the bands from 151 k-points that symmetry leaves distinct, and misses further points near the edges by about 1 meV.", "Each mass is that of one parabolic band with as many holes and the same conductivity or Seebeck coefficient.", "The values without an axis are for grains of all orientations side by side. In so low a symmetry the axes are the conductivity's principal ones, which are found anew at each doping and temperature.", "While one sign of carrier conducts, the coefficient depends on how the relaxation time changes with energy, and not on its length. The second set of values has scattering in proportion to the density of states, which in doped crystals missed measurements by more, nearly always falling short, and sometimes had the wrong sign.", "The highest power factor is sought among the dopings of 10¹⁷ to 10²¹ per cm³ that give the coefficient the carriers' own sign, and leave the Fermi level within 0.5 eV of the gap.", "Doping only moves the Fermi level in the static crystal's bands, which is crude at 10²¹ per cm³. Phonon drag and polarons are left out, and whether the crystal can be so doped or so heated isn't calculated.", "The remaining notes are on the crystal's structure and ground state.", "The gap in r²SCAN+rVV10 is typically 20 to 30% too narrow, by our tests."], "caution": "The crystal's structure or ground state is in some doubt; see the notes after the results.", "values": {"net_doping_per_cm3": [1e+18, 1e+19, 1e+20, 1e+21], "seebeck_coefficient_microvolt_per_K": {"300 K": [623, 425, 233, 78], "600 K": [711, 513, 316, 132], "900 K": [759, 560, 363, 170]}, "seebeck_coefficient_with_scattering_by_density_of_states_microvolt_per_K": {"300 K": [562, 365, 176, 28], "600 K": [651, 453, 256, 73], "900 K": [704, 505, 308, 115]}, "seebeck_coefficient_by_axis_microvolt_per_K": {"best conducting": {"300 K": [620, 422, 230, 78], "600 K": [709, 511, 315, 131], "900 K": [754, 556, 358, 164]}, "second": {"300 K": [622, 424, 232, 74], "600 K": [705, 507, 310, 123], "900 K": [753, 554, 356, 164]}, "third": {"300 K": [638, 441, 248, 86], "600 K": [730, 532, 335, 152], "900 K": [785, 587, 390, 199]}}, "conductivity_over_relaxation_time_1e18_per_ohm_m_s": {"300 K": [0.011, 0.11, 1.0, 8.0], "600 K": [0.0076, 0.076, 0.74, 5.9], "900 K": [0.0051, 0.051, 0.5, 4.2]}, "conductivity_over_relaxation_time_by_axis_1e18_per_ohm_m_s": {"best conducting": {"300 K": [0.019, 0.19, 1.8, 14], "600 K": [0.013, 0.13, 1.3, 10], "900 K": [0.0088, 0.088, 0.86, 7.2]}, "second": {"300 K": [0.0089, 0.088, 0.86, 6.5], "600 K": [0.0061, 0.061, 0.59, 4.6], "900 K": [0.004, 0.04, 0.39, 3.2]}, "third": {"300 K": [0.0041, 0.041, 0.41, 3.7], "600 K": [0.0034, 0.033, 0.33, 2.8], "900 K": [0.0025, 0.025, 0.25, 2.2]}}, "fermi_level_below_the_valence_band_top_eV": {"300 K": [-0.12, -0.06, 0.0, 0.11], "600 K": [-0.31, -0.19, -0.07, 0.07], "900 K": [-0.53, -0.36, -0.18, 0.02]}, "conductivity_mass_in_electron_masses": {"300 K": [2.6, 2.7, 2.7, 3.5], "600 K": [3.7, 3.7, 3.8, 4.8], "900 K": [5.5, 5.5, 5.6, 6.7]}, "seebeck_mass_in_electron_masses": {"300 K": [2.7, 2.7, 2.7, 2.7], "600 K": [2.7, 2.7, 2.7, 2.6], "900 K": [2.6, 2.6, 2.6, 2.5]}, "highest_power_factor_over_relaxation_time_1e10_W_per_m_K2_s": {"300 K": 6.6, "600 K": 11, "900 K": 12}, "doping_at_that_power_factor_per_cm3": {"300 K": 3e+20, "600 K": 5e+20, "900 K": 8e+20}, "seebeck_coefficient_at_that_power_factor_microvolt_per_K": {"300 K": 150, "600 K": 179, "900 K": 189}, "gap_of_these_bands_eV": 4.6}, "structure": {"cell": {"a": 5.834, "b": 7.285, "c": 5.741, "beta": 103.85}, "sites": [["Li", "2a", 0.1173, 0, 0.3934], ["Ga", "2a", 0.3777, 0.2773, 0.65], ["N", "2a", 0.2382, 0.4879, 0.7594], ["N", "2a", 0.2409, 0.0613, 0.7626], ["N", "2a", 0.2459, 0.2539, 0.3113], ["N", "2a", 0.2841, 0.7793, 0.2825], ["H", "2a", 0.158, 0.0986, 0.8925], ["H", "2a", 0.113, 0.3463, 0.2558], ["H", "2a", 0.2484, 0.4864, 0.9386], ["H", "2a", 0.2206, 0.6612, 0.3386], ["H", "2a", 0.2147, 0.7814, 0.1019], ["H", "2a", 0.3191, 0.6066, 0.7314], ["H", "2a", 0.3726, -0.0228, 0.8502], ["H", "2a", 0.359, 0.2694, 0.2037]], "relaxed_in": "r²SCAN+rVV10", "starting_structure": "a calculated one from the Materials Project"}, "ground_state": {"method": "r²SCAN+rVV10", "program": "dft", "energy_above_hull_meV_per_atom": 6, "magnetic_order": "none"}, "notes_on_the_results": {"notes": ["The bands are r²SCAN's, corrected by a fit to HSE06's own levels at 46 k-points. Near the edges the fit misses a point that is left out of it by about 1 meV, on average.", "The bands have a gap of 4.60 eV, against a gap of 3.59 eV in r²SCAN with spin–orbit coupling.", "Within 0.3 eV of their top, the valence bands have maxima at Γ (one valley), at the zone-boundary point k = (0.5, 0, 0) (one valley, 0.21 eV lower) and at the zone-boundary point k = (0, 0.5, 0) (one valley, in one spin–orbit branch, 0.28 eV lower). Here k is in the reciprocal axes of the conventional cell. Valleys with a barrier of under 15 meV between them count as one. Where the coupling parts the spins, a valley that is named for a point may lie beside it.", "The remaining notes are on the crystal's structure and ground state.", "The crystal lies 6 meV per atom above another structure of this formula, one from the Materials Project in space group P2_1/c."]}, "run_times": {"this_property": ["r²SCAN single point (28 atoms, 40 k-points): 11 s on 4 vCPUs (AMD EPYC).", "r²SCAN single point (28 atoms, 160 k-points): 8 s on 16 vCPUs (AMD EPYC).", "r²SCAN single point with band energies (28 atoms, 40 k-points, bands at 108 k-points): 12 s on 16 vCPUs (AMD EPYC).", "r²SCAN single point with band energies (28 atoms, 40 k-points, bands at 5 k-points): 11 s on 4 vCPUs (AMD EPYC).", "r²SCAN+SOC single point with band energies, 4 runs (28 atoms, 40 k-points): from 22 s (bands at 9 k-points) to 50 s (bands at 40 k-points) on 16 vCPUs (Intel Xeon), summing to 2.3 min.", "Gaussian-process model of a hybrid's correction to the bands, 3 runs: 2 to 3 s each on 4 vCPUs (AMD EPYC), summing to 7 s.", "HSE06+SOC single point with band energies, 2 runs (28 atoms, 20 k-points, light settings): 2.8 min (bands at 16 k-points) and 3.7 min (bands at 21 k-points) on 16 vCPUs (Intel Xeon).", "BoltzTraP2, band interpolation and Boltzmann transport (28 atoms, 14 bands, 151 irreducible k-points): 8 s on 4 vCPUs (AMD EPYC).", "BoltzTraP2, band interpolation and search for valleys (28 atoms, 14 bands, 151 irreducible k-points): 4 s on 4 vCPUs (AMD EPYC).", "Together these used 2.5 vCPU-hours."]}}